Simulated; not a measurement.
{"formula": "Sb2Te2Se", "space_group": "R-3m", "property": "relaxed structure and formation energy", "method": {"name": "r²SCAN+rVV10", "program": "dft", "known_error": "On layered crystals in our tests, it missed measured formation enthalpies by 0.08 eV per atom and volumes by 1.9% on average. Its competing phases and elements may have used one too. Put on one zero, their energies agreed within 0.13 meV per atom in nine of ten, but about one magnetic run in fifty ended in another state."}, "notes": ["The values with spin–orbit coupling rest on a further run, with no atom moved. All the others leave it out.", "The hull is built from a list of measured and predicted phases of these elements, in the same method. Most of those were relaxed by a learned potential and then loosely by DFT, which in a few left the potential's cell as it was.", "The formation energy is relative to rhombohedral Sb, trigonal Te and trigonal Se.", "Its two gaps alone don't show whether spin–orbit coupling has inverted the bands.", "Without spin–orbit coupling, a narrow gap in r²SCAN+rVV10 of a compound of Sb, Te, Hg or Tl can be too wide as well as too narrow.", "With spin–orbit coupling a gap in r²SCAN+rVV10 is usually too narrow, unless the bands are inverted, so it needn't be nearer the real one than the gap without."], "caution": "Some of these results are doubtful; see the notes after them.", "structure": {"cell": {"a": 4.199, "c": 30.499}, "sites": [["Sb", "6c", 0, 0, 0.3919], ["Te", "6c", 0, 0, 0.218], ["Se", "3a", 0, 0, 0]], "relaxed_in": "r²SCAN+rVV10", "before_relaxation": {"source": "a measured one from the Crystallography Open Database", "space_group": "R-3m", "cell": {"a": 4.188, "c": 29.937}, "sites": [["Sb", "6c", 0, 0, 0.3942], ["Te", "6c", 0, 0, 0.2146], ["Se", "3a", 0, 0, 0]]}}, "values": {"formation_energy_eV_per_atom": -0.197, "energy_above_hull_meV_per_atom": 0, "cohesive_energy_eV_per_atom": 2.86, "band_gap_eV": 0.19, "gap_is_direct": true, "least_direct_gap_eV": 0.19, "density_g_per_cm3": 6.18, "volume_Å3_per_atom": 31.05, "magnetic_order": "none", "formation_energy_with_spin_orbit_eV_per_atom": -0.189, "band_gap_with_spin_orbit_eV": 0.08, "least_direct_gap_with_spin_orbit_eV": 0.08, "dimensions_of_bonding": 2, "is_polar": false, "nearest_neighbours_Å": {"Sb–Te": 2.98, "Sb–Se": 3.01}, "neighbours": {"Sb": "3 Te at 2.98 Å and 3 Se at 3.01 Å [SbTe₃Se₃ octahedron]", "Te": "3 Sb at 2.98 Å", "Se": "6 Sb at 3.01 Å"}, "lowest_mixture_of_other_formulas": [{"formula": "Sb4Te3Se3", "space_group": "Cm", "share_of_atoms": 0.667, "formation_energy_eV_per_atom": -0.214, "structure_is_from": "the Materials Project"}, {"formula": "Sb2Te3", "space_group": "R-3m", "share_of_atoms": 0.333, "formation_energy_eV_per_atom": -0.128, "structure_is_from": "the Materials Project"}], "energy_above_that_mixture_meV_per_atom": -12}, "measured": ["Measured at 302 K: a = 4.188 Å and c = 29.937 Å (Anderson and Krause, Acta Crystallographica B, 1974; COD 9007591). The relaxed volume is 2.4% larger. In the measured cell, the relaxed fractional coordinates put every atom within 0.11 Å of its measured place.", "The measured topological class is that of a strong topological insulator, at 83 K, by angle-resolved photoemission, on a single crystal (Lee et al., Scientific Reports, 2016).", "The measured bulk modulus is 44 ± 2 GPa, with its pressure derivative fixed at 4, at room temperature, by x-ray diffraction under pressure (Zhao et al., Physical Chemistry Chemical Physics, 2017).", "Measured: band gap 0.34 eV (296 K, optical transmission).", "Measured: volume 30.32 Å³/atom (302 K, diffraction)."], "notes_on_the_results": {"notes": ["DFT reaches this structure both by itself and after a learned potential has taken the relaxation's first steps. No distortion of lower symmetry was looked for, except any that an order of spins or orbitals brings, so the crystal may be unstable against one.", "With a gap as narrow as this crystal's, r²SCAN+rVV10 can put the wrong valley lowest, as it does in Ge.", "Through its 3 Te and 3 Se, Sb shares edges with 9 Sb, and corners with 3 Sb (Sb–Se–Sb 180°).", "The strongest bonds, judged by their lengths, form layers, and the shortest contact between those is Te–Te at 3.96 Å.", "Learned potentials relaxed some other structures of this formula and put them higher, and DFT didn't calculate them, so one may still be lower. The nearest is in space group R3m, and is estimated to lie about 35 meV per atom higher.", "The relaxed crystal is itself among the listed phases, one from the Materials Project, and the Materials Project or the COD lists a sample in its space group.", "No moments survive from a start with parallel spins.", "The band gap is direct, at Γ."]}, "run_times": {"relaxation_and_ground_state": ["r²SCAN+rVV10 single point, 5 runs (5 atoms): from 5 s (64 k-points, spin-polarised) to 10 s (100 k-points, spin-polarised) on 4 vCPUs (AMD EPYC), summing to 32 s.", "r²SCAN+rVV10 relaxation, 3 runs (5 atoms): from 6 s (121 k-points, 7 steps) to 10 s (100 k-points, 3 steps) on 4 vCPUs (AMD EPYC), summing to 22 s.", "r²SCAN+rVV10 relaxation (5 atoms, 338 k-points, 6 steps): 6 s on 16 vCPUs (AMD EPYC).", "r²SCAN+rVV10 single point with band energies, 3 runs (5 atoms, 169 k-points): from 8 s (bands at 3 k-points) to 13 s (bands at 88 k-points) on 4 vCPUs (AMD EPYC), summing to 29 s.", "r²SCAN+rVV10+SOC single point with band energies (5 atoms, 100 k-points, bands at 8 k-points): 11 s on 4 vCPUs (AMD EPYC).", "r²SCAN+rVV10+SOC single point with band energies (5 atoms, 100 k-points, with a search for the band edges over many further k-points): 8 s on 16 vCPUs (AMD EPYC).", "Together these used 10 vCPU-minutes."]}}